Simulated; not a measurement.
{"formula": "Li4MnSiO6", "space_group": "C2", "property": "electric field gradients and quadrupole couplings", "method": {"name": "r²SCAN+U (U = 1.7 eV on Mn)", "program": "dft", "known_error": "In our tests on 74 crystals, none a known magnet or with a U, 83 quadrupole couplings lay typically 10% from the measured ones, but small ones can be far off, and in four salts with nearly degenerate d orbitals Fe's Mössbauer splittings were mostly 1.6 to 3 times too large."}, "notes": ["The gradients are for atoms at rest. Vzz is the tensor's principal value of largest size. A coupling is the size of eQVzz/h, for the isotope's tabulated quadrupole moment Q (Stone, IAEA, INDC(NDS)-0833, 2021). A site's number counts its element's sites in the structure's order.", "The gradients are those of the magnetic state, whose order, uneven filling of the orbitals or slight distortion can give a site a gradient or an asymmetry that the structure's symmetry forbids. Where it makes a site's atoms differ, the largest is given. An NQR line leaves out the hyperfine field of that order, which would split it.", "The remaining notes are on the crystal's structure and ground state.", "In our tests on oxides, the gap in r²SCAN with a U missed measured ones by 0.5 eV on average, and was about as often too wide as too narrow.", "r²SCAN+U can choose the wrong magnetic order, or give one to a crystal that really has none."], "caution": "Some of these results are doubtful; see the notes after them.", "structure": {"cell": {"a": 4.833, "b": 8.36, "c": 4.962, "beta": 109.33}, "sites": [["Li", "2a", 0, 0, 0], ["Li", "2a", 0, 0.3208, 0], ["Li", "2a", 0, 0.6613, 0], ["Li", "2b", 0, 0.1603, 0.5], ["Mn", "2b", 0, 0.4931, 0.5], ["Si", "2b", 0, 0.8276, 0.5], ["O", "4c", 0.2109, 0.6684, 0.7199], ["O", "4c", 0.233, 0.8377, 0.2844], ["O", "4c", 0.2432, 0.9749, 0.7183]], "relaxed_in": "r²SCAN+U (U = 1.7 eV on Mn)", "starting_structure": "a calculated one from the Open Quantum Materials Database"}, "values": {"sites": {"Li1": {"Vzz_1e21_V_per_m2": 0.051, "asymmetry": 0.09, "isotope": "7Li", "quadrupole_coupling_size_MHz": 0.05, "highest_NQR_line_MHz": 0.025}, "Li2": {"Vzz_1e21_V_per_m2": 0.13, "asymmetry": 0.49, "isotope": "7Li", "quadrupole_coupling_size_MHz": 0.125, "highest_NQR_line_MHz": 0.065}, "Li3": {"Vzz_1e21_V_per_m2": -0.147, "asymmetry": 0.1, "isotope": "7Li", "quadrupole_coupling_size_MHz": 0.142, "highest_NQR_line_MHz": 0.071}, "Li4": {"Vzz_1e21_V_per_m2": 0.016, "asymmetry": 0.43, "isotope": "7Li", "quadrupole_coupling_size_MHz": 0.015, "highest_NQR_line_MHz": 0.008}, "Mn": {"Vzz_1e21_V_per_m2": 1.3, "asymmetry": 0.01, "Vzz_axis": "at 59° to its shortest bond (to O)", "isotope": "55Mn", "quadrupole_coupling_size_MHz": 10.4, "highest_NQR_line_MHz": 3.12}, "Si": {"Vzz_1e21_V_per_m2": -0.34, "asymmetry": 0.52}, "O1": {"Vzz_1e21_V_per_m2": -6.18, "asymmetry": 0.66, "isotope": "17O", "quadrupole_coupling_size_MHz": 3.83, "highest_NQR_line_MHz": 1.07}, "O2": {"Vzz_1e21_V_per_m2": -6.21, "asymmetry": 0.82, "isotope": "17O", "quadrupole_coupling_size_MHz": 3.85, "highest_NQR_line_MHz": 1.05}, "O3": {"Vzz_1e21_V_per_m2": -6.16, "asymmetry": 0.77, "isotope": "17O", "quadrupole_coupling_size_MHz": 3.81, "highest_NQR_line_MHz": 1.05}}}, "ground_state": {"method": "r²SCAN+U", "program": "dft", "energy_above_hull_meV_per_atom": 35, "magnetic_order": "antiferromagnetic", "kind_of_order_is_decided_in_this_method": false}, "notes_on_the_results": {"notes": ["By Löwdin's projections, Mn's d orbitals hold 5.00 electrons, and dxy + dx²−y² − (dxz + dyz)/2 − dz² is 0.00, with z along the axis of Vzz. These counts move charge from anions to cations, so they compare only between sites with like neighbours, and to about 0.03 electron. A positive imbalance makes Vzz more positive, but uneven p orbitals, which aren't counted, often outweigh it.", "Where the asymmetry is near 1, Vzz's sign and axis say little.", "The remaining notes are on the crystal's structure and ground state.", "The magnetic order is undecided, since the lowest states are too close to rank with confidence.", "The gap depends on the order: in r²SCAN+U and on the same k-points, another state, with a net moment of 3.0 μB per formula unit, has a gap that is 0.23 eV narrower."]}, "run_times": {"this_property": ["r²SCAN+U single point with electric field gradients (24 atoms, 256 k-points, spin-polarised): 57 s on 16 vCPUs (Intel Xeon).", "r²SCAN+U single point (24 atoms, 256 k-points, spin-polarised): 74 s on 16 vCPUs (Intel Xeon).", "Together these used 35 vCPU-minutes."]}}